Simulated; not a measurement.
{"material": "amorphous Si₀.₇Sr₀.₃O₁.₇ on 4H-SiC", "family": "amorphous insulators on GaN and silicon carbide", "design": {"channel": "4H-SiC", "host": "Si", "guest": "Sr", "share": 0.3, "nitrogen": 0}, "what": "one periodic stack of amorphous Si₀.₇Sr₀.₃O₁.₇ and 4H-SiC(0001), with two interfaces", "formula": "Sr12C120H24O80Si148", "method": "Quenched from the melt with the learned potential PET-MAD, and partly relaxed in r²SCAN with the channel's inner planes held. The barriers use this stack's line-up, HSE06 edges for the channel, and dielectric-dependent PBE0 edges for the vibrating glass. The channel is two mirrored halves, whose backs are capped with hydrogen and face each other across a gap.", "check_against_measurements": {"summary": "Barriers for holes were compared with 18 photoemission values from three groups, mostly of simple oxides on GaN. A change of insulator within one group's values was 0.63 eV off, against 1.03 eV for predicting no change, but among the metal oxides alone it was hardly better than predicting no change. Barriers for electrons failed the same check (1.6 eV off, no better than no change), and oxynitrides, the interface's own dipole and the other properties are unchecked.", "properties": {"barrier for holes": {"bar": "missed, with an error in a change of 0.63 eV, where 0.5 was allowed and predicting no change gives 1.03", "least_change_taken_as_resolved": "0.65 eV"}}, "failed": {"barrier for electrons": "an error in a change of 1.63 eV, against a bar of 0.50 and 1.60 for predicting no change"}}, "known_limit": "Against 12 measured cases on GaN and SiC, ten of this method's conduction edges were within about 0.8 eV, as often high as low. MgO's was about 3 eV too low, and that of an oxide of Al and Ti 1.5 eV too high. So a change in the barrier for electrons between insulators was no better than predicting none.", "caveats": ["By our own rule, a cell is partly crystallised if its cations' strongest Bragg peak is over half a perfect crystal's. Glassy ones have 0.15 to 0.4 of it, and some lie between.", "The hybrid's gaps of these glasses can miss those of real films by about 2 eV either way. Silica's is 9.9 eV against a measured 8.9 (Afanas'ev and Stesmans, 2000), and MgO's barriers on GaN are 2.3 eV for holes and 0.1 for electrons, against a measured 1.2 and 2.8 (Supardan and colleagues, 2019)."], "against_photoemission": "This very pair wasn't compared. In the check's SiO₂ on 4H-SiC, the insulator's conduction edge over the channel's valence edge is 0.13 eV above one group's measured value, and the barrier for holes is 0.88 eV above one group's measured value. This design may miss by another amount.", "quench_ps": 13.8, "partly_crystallised": false, "strongest_bragg_peak_of_the_cations": 0.204, "barriers_ev": {"electrons": 2.923, "holes": 1.862}, "r2scan_gap_at_one_k_point_ev": 1.288, "largest_force_left_ev_angstrom": 0.11, "structure_from_learned_potential": {"lattice_angstrom": [[9.228, 5.328, 0.0], [-9.228, 5.328, 0.0], [0.0, 0.0, 48.963]], "sites_fractional": [["Si", 0.9946, 0.4985, 0.5617], ["Si", 0.17, 0.8255, 0.5625], ["Si", 0.9976, 0.9966, 0.5606], ["Si", 0.1612, 0.3374, 0.56], ["Si", 0.3368, 0.6699, 0.5585], ["Si", 0.3344, 0.1748, 0.5626], ["Si", 0.501, 0.5008, 0.5592], ["Si", 0.6674, 0.8344, 0.5585], ["Si", 0.5042, 0.0031, 0.5596], ["Si", 0.6677, 0.3298, 0.5583], ["Si", 0.8319, 0.6665, 0.5595], ["Si", 0.8348, 0.1662, 0.5576], ["C", 0.1659, 0.6634, 0.547], ["C", 0.3328, 0.0021, 0.55], ["C", 0.1648, 0.1678, 0.5491], ["C", 0.3333, 0.4999, 0.5471], ["C", 0.5028, 0.8371, 0.5463], ["C", 0.5002, 0.3327, 0.5472], ["C", 0.6662, 0.667, 0.5464], ["C", 0.8354, 0.9993, 0.5461], ["C", 0.6673, 0.1655, 0.5451], ["C", 0.8304, 0.5004, 0.547], ["C", 0.004, 0.832, 0.5483], ["C", 0.9977, 0.3349, 0.5463], ["Si", 0.1659, 0.666, 0.5086], ["Si", 0.3328, 0.0005, 0.5094], ["Si", 0.1662, 0.1666, 0.5091], ["Si", 0.3329, 0.4998, 0.5083], ["Si", 0.5007, 0.8344, 0.5079], ["Si", 0.4998, 0.3328, 0.5084], ["Si", 0.6665, 0.6664, 0.508], ["Si", 0.8339, 0.9999, 0.5079], ["Si", 0.6666, 0.1663, 0.5074], ["Si", 0.833, 0.5003, 0.5083], ["Si", 0.0013, 0.8329, 0.5089], ["Si", 0.9999, 0.3342, 0.5081], ["C", 0.1667, 0.5, 0.4955], ["C", 0.3333, 0.8333, 0.4955], ["C", 0.1667, 1.0, 0.4955], ["C", 0.3333, 0.3333, 0.4955], ["C", 0.5, 0.6667, 0.4955], ["C", 0.5, 0.1667, 0.4955], ["C", 0.6667, 0.5, 0.4955], ["C", 0.8333, 0.8333, 0.4955], ["C", 0.6667, 1.0, 0.4955], ["C", 0.8333, 0.3333, 0.4955], ["C", 0.0, 0.6667, 0.4955], ["C", 0.0, 0.1667, 0.4955], ["Si", 0.1667, 0.5, 0.4568], ["Si", 0.3333, 0.8333, 0.4568], ["Si", 0.1667, 1.0, 0.4568], ["Si", 0.3333, 0.3333, 0.4568], ["Si", 0.5, 0.6667, 0.4568], ["Si", 0.5, 0.1667, 0.4568], ["Si", 0.6667, 0.5, 0.4568], ["Si", 0.8333, 0.8333, 0.4568], ["Si", 0.6667, 1.0, 0.4568], ["Si", 0.8333, 0.3333, 0.4568], ["Si", 0.0, 0.6667, 0.4568], ["Si", 0.0, 0.1667, 0.4568], ["C", 0.1667, 0.6667, 0.444], ["C", 0.3333, 0.0, 0.444], ["C", 0.1667, 0.1667, 0.444], ["C", 0.3333, 0.5, 0.444], ["C", 0.5, 0.8333, 0.444], ["C", 0.5, 0.3333, 0.444], ["C", 0.6667, 0.6667, 0.444], ["C", 0.8333, 0.0, 0.444], ["C", 0.6667, 0.1667, 0.444], ["C", 0.8333, 0.5, 0.444], ["C", 0.0, 0.8333, 0.444], ["C", 0.0, 0.3333, 0.444], ["Si", 0.1667, 0.6667, 0.4054], ["Si", 0.3333, 0.0, 0.4054], ["Si", 0.1667, 0.1667, 0.4054], ["Si", 0.3333, 0.5, 0.4054], ["Si", 0.5, 0.8333, 0.4054], ["Si", 0.5, 0.3333, 0.4054], ["Si", 0.6667, 0.6667, 0.4054], ["Si", 0.8333, 0.0, 0.4054], ["Si", 0.6667, 0.1667, 0.4054], ["Si", 0.8333, 0.5, 0.4054], ["Si", 0.0, 0.8333, 0.4054], ["Si", 0.0, 0.3333, 0.4054], ["C", 1.0, 0.5, 0.3927], ["C", 0.1667, 0.8333, 0.3927], ["C", 0.0, 0.0, 0.3927], ["C", 0.1667, 0.3333, 0.3927], ["C", 0.3333, 0.6667, 0.3927], ["C", 0.3333, 0.1667, 0.3927], ["C", 0.5, 0.5, 0.3927], ["C", 0.6667, 0.8333, 0.3927], ["C", 0.5, 1.0, 0.3927], ["C", 0.6667, 0.3333, 0.3927], ["C", 0.8333, 0.6667, 0.3927], ["C", 0.8333, 0.1667, 0.3927], ["Si", 1.0, 0.5, 0.354], ["Si", 0.1667, 0.8333, 0.354], ["Si", 0.0, 0.0, 0.354], ["Si", 0.1667, 0.3333, 0.354], ["Si", 0.3333, 0.6667, 0.354], ["Si", 0.3333, 0.1667, 0.354], ["Si", 0.5, 0.5, 0.354], ["Si", 0.6667, 0.8333, 0.354], ["Si", 0.5, 1.0, 0.354], ["Si", 0.6667, 0.3333, 0.354], ["Si", 0.8333, 0.6667, 0.354], ["Si", 0.8333, 0.1667, 0.354], ["C", 0.1667, 0.6667, 0.3411], ["C", 0.3333, 0.0, 0.3411], ["C", 0.1667, 0.1667, 0.3411], ["C", 0.3333, 0.5, 0.3411], ["C", 0.5, 0.8333, 0.3411], ["C", 0.5, 0.3333, 0.3411], ["C", 0.6667, 0.6667, 0.3411], ["C", 0.8333, 0.0, 0.3411], ["C", 0.6667, 0.1667, 0.3411], ["C", 0.8333, 0.5, 0.3411], ["C", 0.0, 0.8333, 0.3411], ["C", 0.0, 0.3333, 0.3411], ["H", 0.1667, 0.6667, 0.3193], ["H", 0.3333, 0.0, 0.3193], ["H", 0.1667, 0.1667, 0.3193], ["H", 0.3333, 0.5, 0.3193], ["H", 0.5, 0.8333, 0.3193], ["H", 0.5, 0.3333, 0.3193], ["H", 0.6667, 0.6667, 0.3193], ["H", 0.8333, 0.0, 0.3193], ["H", 0.6667, 0.1667, 0.3193], ["H", 0.8333, 0.5, 0.3193], ["H", 0.0, 0.8333, 0.3193], ["H", 0.0, 0.3333, 0.3193], ["Si", 0.9999, 0.5021, 0.0063], ["Si", 0.1733, 0.8414, 0.9979], ["Si", 0.9992, 0.0033, 0.0004], ["Si", 0.1675, 0.3336, 0.0014], ["Si", 0.3322, 0.6631, 0.9978], ["Si", 0.3314, 0.1719, 0.0019], ["Si", 0.5053, 0.5081, 0.0001], ["Si", 0.667, 0.834, 0.0016], ["Si", 0.496, 0.9926, 0.9993], ["Si", 0.6513, 0.3242, 0.997], ["Si", 0.8325, 0.67, 0.0001], ["Si", 0.8321, 0.1659, 0.0002], ["C", 0.167, 0.6706, 0.012], ["C", 0.335, 0.0032, 0.0128], ["C", 0.1636, 0.1668, 0.0143], ["C", 0.3341, 0.4995, 0.0125], ["C", 0.4974, 0.8296, 0.013], ["C", 0.5004, 0.3383, 0.0132], ["C", 0.6694, 0.6692, 0.0146], ["C", 0.8329, 0.0019, 0.0137], ["C", 0.6639, 0.165, 0.0109], ["C", 0.8275, 0.4961, 0.0101], ["C", 0.003, 0.8357, 0.0112], ["C", 0.9993, 0.3347, 0.0134], ["Si", 0.1676, 0.6683, 0.0515], ["Si", 0.3336, 0.0003, 0.0513], ["Si", 0.1662, 0.1666, 0.0521], ["Si", 0.3342, 0.5001, 0.0512], ["Si", 0.4994, 0.8324, 0.0513], ["Si", 0.5004, 0.3345, 0.0515], ["Si", 0.6669, 0.6672, 0.0521], ["Si", 0.833, 0.0001, 0.0518], ["Si", 0.6654, 0.166, 0.0507], ["Si", 0.8311, 0.4987, 0.0513], ["Si", 0.001, 0.8344, 0.0509], ["Si", 0.9999, 0.3332, 0.0523], ["C", 0.1667, 0.5, 0.0642], ["C", 0.3333, 0.8333, 0.0642], ["C", 0.1667, 1.0, 0.0642], ["C", 0.3333, 0.3333, 0.0642], ["C", 0.5, 0.6667, 0.0642], ["C", 0.5, 0.1667, 0.0642], ["C", 0.6667, 0.5, 0.0642], ["C", 0.8333, 0.8333, 0.0642], ["C", 0.6667, 1.0, 0.0642], ["C", 0.8333, 0.3333, 0.0642], ["C", 0.0, 0.6667, 0.0642], ["C", 0.0, 0.1667, 0.0642], ["Si", 0.1667, 0.5, 0.1028], ["Si", 0.3333, 0.8333, 0.1028], ["Si", 0.1667, 1.0, 0.1028], ["Si", 0.3333, 0.3333, 0.1028], ["Si", 0.5, 0.6667, 0.1028], ["Si", 0.5, 0.1667, 0.1028], ["Si", 0.6667, 0.5, 0.1028], ["Si", 0.8333, 0.8333, 0.1028], ["Si", 0.6667, 1.0, 0.1028], ["Si", 0.8333, 0.3333, 0.1028], ["Si", 0.0, 0.6667, 0.1028], ["Si", 0.0, 0.1667, 0.1028], ["C", 0.1667, 0.6667, 0.1157], ["C", 0.3333, 0.0, 0.1157], ["C", 0.1667, 0.1667, 0.1157], ["C", 0.3333, 0.5, 0.1157], ["C", 0.5, 0.8333, 0.1157], ["C", 0.5, 0.3333, 0.1157], ["C", 0.6667, 0.6667, 0.1157], ["C", 0.8333, 0.0, 0.1157], ["C", 0.6667, 0.1667, 0.1157], ["C", 0.8333, 0.5, 0.1157], ["C", 0.0, 0.8333, 0.1157], ["C", 0.0, 0.3333, 0.1157], ["Si", 0.1667, 0.6667, 0.1543], ["Si", 0.3333, 0.0, 0.1543], ["Si", 0.1667, 0.1667, 0.1543], ["Si", 0.3333, 0.5, 0.1543], ["Si", 0.5, 0.8333, 0.1543], ["Si", 0.5, 0.3333, 0.1543], ["Si", 0.6667, 0.6667, 0.1543], ["Si", 0.8333, 0.0, 0.1543], ["Si", 0.6667, 0.1667, 0.1543], ["Si", 0.8333, 0.5, 0.1543], ["Si", 0.0, 0.8333, 0.1543], ["Si", 0.0, 0.3333, 0.1543], ["C", 1.0, 0.5, 0.167], ["C", 0.1667, 0.8333, 0.167], ["C", 0.0, 0.0, 0.167], ["C", 0.1667, 0.3333, 0.167], ["C", 0.3333, 0.6667, 0.167], ["C", 0.3333, 0.1667, 0.167], ["C", 0.5, 0.5, 0.167], ["C", 0.6667, 0.8333, 0.167], ["C", 0.5, 1.0, 0.167], ["C", 0.6667, 0.3333, 0.167], ["C", 0.8333, 0.6667, 0.167], ["C", 0.8333, 0.1667, 0.167], ["Si", 1.0, 0.5, 0.2057], ["Si", 0.1667, 0.8333, 0.2057], ["Si", 0.0, 0.0, 0.2057], ["Si", 0.1667, 0.3333, 0.2057], ["Si", 0.3333, 0.6667, 0.2057], ["Si", 0.3333, 0.1667, 0.2057], ["Si", 0.5, 0.5, 0.2057], ["Si", 0.6667, 0.8333, 0.2057], ["Si", 0.5, 1.0, 0.2057], ["Si", 0.6667, 0.3333, 0.2057], ["Si", 0.8333, 0.6667, 0.2057], ["Si", 0.8333, 0.1667, 0.2057], ["C", 0.1667, 0.6667, 0.2186], ["C", 0.3333, 0.0, 0.2186], ["C", 0.1667, 0.1667, 0.2186], ["C", 0.3333, 0.5, 0.2186], ["C", 0.5, 0.8333, 0.2186], ["C", 0.5, 0.3333, 0.2186], ["C", 0.6667, 0.6667, 0.2186], ["C", 0.8333, 0.0, 0.2186], ["C", 0.6667, 0.1667, 0.2186], ["C", 0.8333, 0.5, 0.2186], ["C", 0.0, 0.8333, 0.2186], ["C", 0.0, 0.3333, 0.2186], ["H", 0.1667, 0.6667, 0.2404], ["H", 0.3333, 0.0, 0.2404], ["H", 0.1667, 0.1667, 0.2404], ["H", 0.3333, 0.5, 0.2404], ["H", 0.5, 0.8333, 0.2404], ["H", 0.5, 0.3333, 0.2404], ["H", 0.6667, 0.6667, 0.2404], ["H", 0.8333, 0.0, 0.2404], ["H", 0.6667, 0.1667, 0.2404], ["H", 0.8333, 0.5, 0.2404], ["H", 0.0, 0.8333, 0.2404], ["H", 0.0, 0.3333, 0.2404], ["Sr", 0.6024, 0.6442, 0.7464], ["Si", 0.827, 0.5321, 0.742], ["Si", 0.1692, 0.9071, 0.8452], ["O", 0.3275, 0.1914, 0.9695], ["O", 0.0002, 0.0269, 0.9672], ["Si", 0.1036, 0.9529, 0.6902], ["Sr", 0.3584, 0.2869, 0.8777], ["O", 0.4003, 0.0835, 0.9311], ["Si", 0.6837, 0.159, 0.6721], ["O", 0.8987, 0.9675, 0.895], ["O", 0.67, 0.3025, 0.5918], ["O", 0.1294, 0.5787, 0.8958], ["O", 0.3714, 0.1876, 0.7371], ["O", 0.3817, 0.8319, 0.7256], ["Sr", 0.0418, 0.8513, 0.7852], ["O", 0.8155, 0.6719, 0.967], ["O", 0.355, 0.837, 0.6384], ["O", 0.6832, 0.8331, 0.5919], ["O", 0.8369, 0.6475, 0.7648], ["O", 0.6679, 0.8922, 0.738], ["O", 0.48, 0.9662, 0.9665], ["Sr", 0.7174, 0.4231, 0.8012], ["O", 0.2943, 0.9549, 0.7632], ["O", 0.1774, 0.8419, 0.8755], ["O", 0.6985, 0.1854, 0.6364], ["O", 0.8878, 0.4379, 0.7606], ["O", 0.3086, 0.3977, 0.6328], ["O", 0.1421, 0.3146, 0.9683], ["O", 0.3204, 0.8197, 0.9193], ["O", 0.8506, 0.2374, 0.6836], ["O", 0.8479, 0.191, 0.8832], ["Si", 0.1686, 0.4116, 0.6236], ["Si", 0.2701, 0.7316, 0.6142], ["O", 0.9751, 0.4968, 0.5937], ["Sr", 0.4819, 0.361, 0.6934], ["O", 0.3788, 0.5187, 0.719], ["Si", 0.9636, 0.1453, 0.8907], ["Si", 0.7941, 0.7725, 0.6702], ["O", 0.4424, 0.345, 0.9242], ["Si", 0.2381, 0.7458, 0.8901], ["O", 0.5893, 0.9924, 0.6774], ["Si", 0.2092, 0.4114, 0.7221], ["O", 0.7071, 0.7184, 0.9228], ["O", 0.1452, 0.3475, 0.5929], ["Si", 0.1925, 0.1259, 0.7394], ["O", 0.1096, 0.2379, 0.8734], ["Si", 0.0001, 0.3707, 0.6733], ["O", 0.4843, 0.5436, 0.7919], ["O", 0.1424, 0.1059, 0.7705], ["O", 0.9907, 0.8382, 0.8387], ["Si", 0.8486, 0.6809, 0.8458], ["O", 0.3159, 0.6479, 0.966], ["O", 0.1867, 0.8048, 0.596], ["Si", 0.3471, 0.9257, 0.9447], ["Si", 0.4419, 0.1222, 0.7589], ["Si", 0.2989, 0.8098, 0.7549], ["O", 0.249, 0.0796, 0.8442], ["Si", 0.552, 0.5702, 0.822], ["O", 0.2361, 0.0872, 0.6762], ["Si", 0.4525, 0.2413, 0.9455], ["O", 0.5328, 0.5424, 0.9668], ["O", 0.4985, 0.6689, 0.8387], ["O", 0.7964, 0.8075, 0.6374], ["O", 0.9685, 0.9694, 0.5941], ["O", 0.1084, 0.9705, 0.7237], ["Si", 0.6807, 0.6868, 0.9544], ["Si", 0.7601, 0.8068, 0.8938], ["Si", 0.9714, 0.6388, 0.6857], ["O", 0.8675, 0.5422, 0.8426], ["O", 0.5307, 0.0243, 0.5934], ["Si", 0.4204, 0.3653, 0.6152], ["O", 0.8351, 0.6392, 0.6705], ["Sr", 0.3015, 0.2513, 0.8066], ["O", 0.1301, 0.4317, 0.6952], ["O", 0.8198, 0.1595, 0.5911], ["O", 0.5254, 0.3575, 0.637], ["Sr", 0.9874, 0.4092, 0.8603], ["O", 0.9788, 0.5129, 0.6679], ["O", 0.947, 0.5991, 0.7175], ["O", 0.1483, 0.6745, 0.7645], ["O", 0.6076, 0.3014, 0.9644], ["O", 0.1721, 0.2441, 0.7222], ["O", 0.6771, 0.8245, 0.9685], ["O", 0.8578, 0.1703, 0.9671], ["O", 0.0729, 0.4689, 0.8014], ["Sr", 0.2679, 0.4882, 0.9275], ["O", 0.3434, 0.2096, 0.5963], ["Sr", 0.4359, 0.7467, 0.6789], ["O", 0.5657, 0.0875, 0.7471], ["Si", 0.0559, 0.4913, 0.7698], ["O", 0.6225, 0.8176, 0.8831], ["O", 0.3609, 0.7541, 0.8679], ["Si", 0.4713, 0.6891, 0.8712], ["O", 0.4423, 0.8281, 0.7718], ["O", 0.6647, 0.4509, 0.7314], ["O", 0.2001, 0.8584, 0.9647], ["O", 0.7317, 0.6641, 0.8213], ["O", 0.9376, 0.912, 0.6824], ["Si", 0.5459, 0.9259, 0.7434], ["Si", 0.6828, 0.1628, 0.6042], ["O", 0.4917, 0.2148, 0.7861], ["Sr", 0.3973, 0.0749, 0.6448], ["O", 0.5053, 0.4169, 0.8362], ["Si", 0.0007, 0.1693, 0.9546], ["O", 0.787, 0.6975, 0.875], ["O", 0.501, 0.4951, 0.5926], ["O", 0.642, 0.7081, 0.6843], ["O", 0.3582, 0.6946, 0.5911], ["O", 0.6068, 0.249, 0.6792], ["O", 0.2114, 0.8371, 0.8203], ["O", 0.0277, 0.2018, 0.9232], ["O", 0.8241, 0.6834, 0.5935], ["O", 0.1358, 0.4341, 0.7496], ["Si", 0.8198, 0.828, 0.6055], ["O", 0.0381, 0.3184, 0.6449], ["Sr", 0.7962, 0.4821, 0.6287], ["Sr", 0.3124, 0.6928, 0.8137], ["O", 0.1092, 0.8011, 0.6834], ["O", 0.4037, 0.5403, 0.8868], ["O", 0.1938, 0.572, 0.6293]]}, "structure_after_r2scan": {"lattice_angstrom": [[9.228, 5.328, 0.0], [-9.228, 5.328, 0.0], [0.0, 0.0, 48.963]], "sites_fractional": [["Si", 0.996, 0.4982, 0.5612], ["Si", 0.1704, 0.8243, 0.5625], ["Si", 0.9972, 0.995, 0.5608], ["Si", 0.1611, 0.3353, 0.5601], ["Si", 0.3369, 0.6686, 0.5583], ["Si", 0.335, 0.1733, 0.5623], ["Si", 0.5011, 0.4991, 0.5593], ["Si", 0.6673, 0.8329, 0.5586], ["Si", 0.5035, 0.0017, 0.5593], ["Si", 0.6678, 0.329, 0.5579], ["Si", 0.8321, 0.6657, 0.5592], ["Si", 0.8344, 0.1651, 0.5576], ["C", 0.1668, 0.6631, 0.5468], ["C", 0.3326, 0.001, 0.5499], ["C", 0.1649, 0.1662, 0.5492], ["C", 0.3333, 0.4985, 0.5473], ["C", 0.503, 0.8359, 0.5463], ["C", 0.5005, 0.3318, 0.547], ["C", 0.6658, 0.6656, 0.5463], ["C", 0.8352, 0.9985, 0.5462], ["C", 0.6672, 0.1645, 0.5449], ["C", 0.8309, 0.4997, 0.5468], ["C", 0.0045, 0.8312, 0.5483], ["C", 0.9981, 0.3335, 0.5463], ["Si", 0.166, 0.6658, 0.5086], ["Si", 0.3327, 0.0002, 0.5094], ["Si", 0.166, 0.1661, 0.5092], ["Si", 0.3329, 0.4995, 0.5085], ["Si", 0.501, 0.8343, 0.508], ["Si", 0.4998, 0.3327, 0.5084], ["Si", 0.6662, 0.666, 0.5081], ["Si", 0.8339, 0.9998, 0.508], ["Si", 0.6666, 0.1661, 0.5074], ["Si", 0.8329, 0.5002, 0.5083], ["Si", 0.0016, 0.8329, 0.509], ["Si", 0.9998, 0.3339, 0.5082], ["C", 0.1667, 0.5, 0.4955], ["C", 0.3333, 0.8333, 0.4955], ["C", 0.1667, 1.0, 0.4955], ["C", 0.3333, 0.3333, 0.4955], ["C", 0.5, 0.6667, 0.4955], ["C", 0.5, 0.1667, 0.4955], ["C", 0.6667, 0.5, 0.4955], ["C", 0.8333, 0.8333, 0.4955], ["C", 0.6667, 1.0, 0.4955], ["C", 0.8333, 0.3333, 0.4955], ["C", 0.0, 0.6667, 0.4955], ["C", 0.0, 0.1667, 0.4955], ["Si", 0.1667, 0.5, 0.4568], ["Si", 0.3333, 0.8333, 0.4568], ["Si", 0.1667, 1.0, 0.4568], ["Si", 0.3333, 0.3333, 0.4568], ["Si", 0.5, 0.6667, 0.4568], ["Si", 0.5, 0.1667, 0.4568], ["Si", 0.6667, 0.5, 0.4568], ["Si", 0.8333, 0.8333, 0.4568], ["Si", 0.6667, 1.0, 0.4568], ["Si", 0.8333, 0.3333, 0.4568], ["Si", 0.0, 0.6667, 0.4568], ["Si", 0.0, 0.1667, 0.4568], ["C", 0.1667, 0.6667, 0.444], ["C", 0.3333, 0.0, 0.444], ["C", 0.1667, 0.1667, 0.444], ["C", 0.3333, 0.5, 0.444], ["C", 0.5, 0.8333, 0.444], ["C", 0.5, 0.3333, 0.444], ["C", 0.6667, 0.6667, 0.444], ["C", 0.8333, 0.0, 0.444], ["C", 0.6667, 0.1667, 0.444], ["C", 0.8333, 0.5, 0.444], ["C", 0.0, 0.8333, 0.444], ["C", 0.0, 0.3333, 0.444], ["Si", 0.1667, 0.6667, 0.4054], ["Si", 0.3333, 0.0, 0.4054], ["Si", 0.1667, 0.1667, 0.4054], ["Si", 0.3333, 0.5, 0.4054], ["Si", 0.5, 0.8333, 0.4054], ["Si", 0.5, 0.3333, 0.4054], ["Si", 0.6667, 0.6667, 0.4054], ["Si", 0.8333, 0.0, 0.4054], ["Si", 0.6667, 0.1667, 0.4054], ["Si", 0.8333, 0.5, 0.4054], ["Si", 0.0, 0.8333, 0.4054], ["Si", 0.0, 0.3333, 0.4054], ["C", 1.0, 0.5, 0.3927], ["C", 0.1667, 0.8333, 0.3927], ["C", 0.0, 0.0, 0.3927], ["C", 0.1667, 0.3333, 0.3927], ["C", 0.3333, 0.6667, 0.3927], ["C", 0.3333, 0.1667, 0.3927], ["C", 0.5, 0.5, 0.3927], ["C", 0.6667, 0.8333, 0.3927], ["C", 0.5, 1.0, 0.3927], ["C", 0.6667, 0.3333, 0.3927], ["C", 0.8333, 0.6667, 0.3927], ["C", 0.8333, 0.1667, 0.3927], ["Si", 1.0, 0.5, 0.354], ["Si", 0.1667, 0.8333, 0.354], ["Si", 0.0, 0.0, 0.354], ["Si", 0.1667, 0.3333, 0.354], ["Si", 0.3333, 0.6667, 0.354], ["Si", 0.3333, 0.1667, 0.354], ["Si", 0.5, 0.5, 0.354], ["Si", 0.6667, 0.8333, 0.354], ["Si", 0.5, 1.0, 0.354], ["Si", 0.6667, 0.3333, 0.354], ["Si", 0.8333, 0.6667, 0.354], ["Si", 0.8333, 0.1667, 0.354], ["C", 0.1667, 0.6667, 0.3411], ["C", 0.3333, 0.0, 0.3411], ["C", 0.1667, 0.1667, 0.3411], ["C", 0.3333, 0.5, 0.3411], ["C", 0.5, 0.8333, 0.3411], ["C", 0.5, 0.3333, 0.3411], ["C", 0.6667, 0.6667, 0.3411], ["C", 0.8333, 0.0, 0.3411], ["C", 0.6667, 0.1667, 0.3411], ["C", 0.8333, 0.5, 0.3411], ["C", 0.0, 0.8333, 0.3411], ["C", 0.0, 0.3333, 0.3411], ["H", 0.1667, 0.6667, 0.3193], ["H", 0.3333, 0.0, 0.3193], ["H", 0.1667, 0.1667, 0.3193], ["H", 0.3333, 0.5, 0.3193], ["H", 0.5, 0.8333, 0.3193], ["H", 0.5, 0.3333, 0.3193], ["H", 0.6667, 0.6667, 0.3193], ["H", 0.8333, 0.0, 0.3193], ["H", 0.6667, 0.1667, 0.3193], ["H", 0.8333, 0.5, 0.3193], ["H", 0.0, 0.8333, 0.3193], ["H", 0.0, 0.3333, 0.3193], ["Si", 0.0001, 0.5016, 0.006], ["Si", 0.1733, 0.841, 0.9976], ["Si", 0.9985, 0.0034, 0.0], ["Si", 0.167, 0.3331, 0.0009], ["Si", 0.3309, 0.6611, 0.9971], ["Si", 0.3315, 0.1718, 0.0014], ["Si", 0.5055, 0.5079, 0.9996], ["Si", 0.6669, 0.8336, 0.0011], ["Si", 0.4959, 0.9921, 0.9993], ["Si", 0.6516, 0.3237, 0.9971], ["Si", 0.8327, 0.6696, 0.9998], ["Si", 0.8306, 0.1655, 0.0006], ["C", 0.167, 0.6703, 0.0117], ["C", 0.3349, 0.0033, 0.0127], ["C", 0.1637, 0.1664, 0.014], ["C", 0.334, 0.4988, 0.0121], ["C", 0.4972, 0.8287, 0.0126], ["C", 0.5002, 0.3381, 0.0131], ["C", 0.6694, 0.6689, 0.0144], ["C", 0.8322, 0.0011, 0.0137], ["C", 0.663, 0.1644, 0.0112], ["C", 0.8277, 0.4958, 0.01], ["C", 0.0028, 0.8357, 0.0109], ["C", 0.9992, 0.3344, 0.0135], ["Si", 0.1677, 0.6681, 0.0513], ["Si", 0.3334, 0.0004, 0.0511], ["Si", 0.1664, 0.1666, 0.0518], ["Si", 0.3342, 0.4998, 0.0509], ["Si", 0.4993, 0.8319, 0.0509], ["Si", 0.5002, 0.3344, 0.0512], ["Si", 0.6668, 0.6671, 0.0518], ["Si", 0.8327, 0.9997, 0.0516], ["Si", 0.6651, 0.1656, 0.0507], ["Si", 0.8312, 0.4986, 0.0513], ["Si", 0.001, 0.8345, 0.0506], ["Si", 0.0001, 0.3332, 0.0522], ["C", 0.1667, 0.5, 0.0642], ["C", 0.3333, 0.8333, 0.0642], ["C", 0.1667, 1.0, 0.0642], ["C", 0.3333, 0.3333, 0.0642], ["C", 0.5, 0.6667, 0.0642], ["C", 0.5, 0.1667, 0.0642], ["C", 0.6667, 0.5, 0.0642], ["C", 0.8333, 0.8333, 0.0642], ["C", 0.6667, 1.0, 0.0642], ["C", 0.8333, 0.3333, 0.0642], ["C", 0.0, 0.6667, 0.0642], ["C", 0.0, 0.1667, 0.0642], ["Si", 0.1667, 0.5, 0.1028], ["Si", 0.3333, 0.8333, 0.1028], ["Si", 0.1667, 1.0, 0.1028], ["Si", 0.3333, 0.3333, 0.1028], ["Si", 0.5, 0.6667, 0.1028], ["Si", 0.5, 0.1667, 0.1028], ["Si", 0.6667, 0.5, 0.1028], ["Si", 0.8333, 0.8333, 0.1028], ["Si", 0.6667, 1.0, 0.1028], ["Si", 0.8333, 0.3333, 0.1028], ["Si", 0.0, 0.6667, 0.1028], ["Si", 0.0, 0.1667, 0.1028], ["C", 0.1667, 0.6667, 0.1157], ["C", 0.3333, 0.0, 0.1157], ["C", 0.1667, 0.1667, 0.1157], ["C", 0.3333, 0.5, 0.1157], ["C", 0.5, 0.8333, 0.1157], ["C", 0.5, 0.3333, 0.1157], ["C", 0.6667, 0.6667, 0.1157], ["C", 0.8333, 0.0, 0.1157], ["C", 0.6667, 0.1667, 0.1157], ["C", 0.8333, 0.5, 0.1157], ["C", 0.0, 0.8333, 0.1157], ["C", 0.0, 0.3333, 0.1157], ["Si", 0.1667, 0.6667, 0.1543], ["Si", 0.3333, 0.0, 0.1543], ["Si", 0.1667, 0.1667, 0.1543], ["Si", 0.3333, 0.5, 0.1543], ["Si", 0.5, 0.8333, 0.1543], ["Si", 0.5, 0.3333, 0.1543], ["Si", 0.6667, 0.6667, 0.1543], ["Si", 0.8333, 0.0, 0.1543], ["Si", 0.6667, 0.1667, 0.1543], ["Si", 0.8333, 0.5, 0.1543], ["Si", 0.0, 0.8333, 0.1543], ["Si", 0.0, 0.3333, 0.1543], ["C", 1.0, 0.5, 0.167], ["C", 0.1667, 0.8333, 0.167], ["C", 0.0, 0.0, 0.167], ["C", 0.1667, 0.3333, 0.167], ["C", 0.3333, 0.6667, 0.167], ["C", 0.3333, 0.1667, 0.167], ["C", 0.5, 0.5, 0.167], ["C", 0.6667, 0.8333, 0.167], ["C", 0.5, 1.0, 0.167], ["C", 0.6667, 0.3333, 0.167], ["C", 0.8333, 0.6667, 0.167], ["C", 0.8333, 0.1667, 0.167], ["Si", 1.0, 0.5, 0.2057], ["Si", 0.1667, 0.8333, 0.2057], ["Si", 0.0, 0.0, 0.2057], ["Si", 0.1667, 0.3333, 0.2057], ["Si", 0.3333, 0.6667, 0.2057], ["Si", 0.3333, 0.1667, 0.2057], ["Si", 0.5, 0.5, 0.2057], ["Si", 0.6667, 0.8333, 0.2057], ["Si", 0.5, 1.0, 0.2057], ["Si", 0.6667, 0.3333, 0.2057], ["Si", 0.8333, 0.6667, 0.2057], ["Si", 0.8333, 0.1667, 0.2057], ["C", 0.1667, 0.6667, 0.2186], ["C", 0.3333, 0.0, 0.2186], ["C", 0.1667, 0.1667, 0.2186], ["C", 0.3333, 0.5, 0.2186], ["C", 0.5, 0.8333, 0.2186], ["C", 0.5, 0.3333, 0.2186], ["C", 0.6667, 0.6667, 0.2186], ["C", 0.8333, 0.0, 0.2186], ["C", 0.6667, 0.1667, 0.2186], ["C", 0.8333, 0.5, 0.2186], ["C", 0.0, 0.8333, 0.2186], ["C", 0.0, 0.3333, 0.2186], ["H", 0.1667, 0.6667, 0.2404], ["H", 0.3333, 0.0, 0.2404], ["H", 0.1667, 0.1667, 0.2404], ["H", 0.3333, 0.5, 0.2404], ["H", 0.5, 0.8333, 0.2404], ["H", 0.5, 0.3333, 0.2404], ["H", 0.6667, 0.6667, 0.2404], ["H", 0.8333, 0.0, 0.2404], ["H", 0.6667, 0.1667, 0.2404], ["H", 0.8333, 0.5, 0.2404], ["H", 0.0, 0.8333, 0.2404], ["H", 0.0, 0.3333, 0.2404], ["Sr", 0.6107, 0.6359, 0.7431], ["Si", 0.8387, 0.5244, 0.7411], ["Si", 0.184, 0.9134, 0.8444], ["O", 0.329, 0.1925, 0.9689], ["O", 0.9968, 0.0277, 0.9668], ["Si", 0.1025, 0.9482, 0.6895], ["Sr", 0.3834, 0.2931, 0.877], ["O", 0.4027, 0.0831, 0.931], ["Si", 0.6768, 0.1315, 0.6702], ["O", 0.9194, 0.9693, 0.8944], ["O", 0.6709, 0.3025, 0.5914], ["O", 0.145, 0.5817, 0.8932], ["O", 0.3777, 0.1817, 0.7357], ["O", 0.3939, 0.828, 0.7241], ["Sr", 0.0486, 0.8467, 0.7842], ["O", 0.8168, 0.671, 0.9667], ["O", 0.352, 0.8286, 0.6387], ["O", 0.6832, 0.83, 0.592], ["O", 0.8439, 0.6393, 0.7635], ["O", 0.679, 0.8873, 0.7362], ["O", 0.4804, 0.9652, 0.9665], ["Sr", 0.726, 0.4222, 0.8003], ["O", 0.305, 0.9509, 0.7616], ["O", 0.1942, 0.8472, 0.8744], ["O", 0.6959, 0.1871, 0.6361], ["O", 0.9025, 0.4345, 0.7602], ["O", 0.309, 0.3886, 0.6327], ["O", 0.1381, 0.3131, 0.9677], ["O", 0.3255, 0.8206, 0.9191], ["O", 0.838, 0.2458, 0.6829], ["O", 0.867, 0.1833, 0.8762], ["Si", 0.1682, 0.4022, 0.6239], ["Si", 0.2689, 0.7249, 0.6142], ["O", 0.9797, 0.4988, 0.5932], ["Sr", 0.4887, 0.3422, 0.6922], ["O", 0.3803, 0.5068, 0.7165], ["Si", 0.979, 0.1464, 0.8899], ["Si", 0.7929, 0.7609, 0.6704], ["O", 0.4511, 0.3471, 0.9241], ["Si", 0.2536, 0.7505, 0.8891], ["O", 0.6387, 0.9697, 0.6716], ["Si", 0.2118, 0.4012, 0.7214], ["O", 0.7163, 0.7235, 0.9223], ["O", 0.1432, 0.3406, 0.593], ["Si", 0.1988, 0.1187, 0.7388], ["O", 0.1397, 0.249, 0.8781], ["Si", 0.9962, 0.3648, 0.6732], ["O", 0.5037, 0.5464, 0.7905], ["O", 0.153, 0.0997, 0.7702], ["O", 0.0054, 0.8427, 0.8381], ["Si", 0.8642, 0.685, 0.8453], ["O", 0.3118, 0.6417, 0.9653], ["O", 0.1883, 0.803, 0.596], ["Si", 0.3486, 0.9249, 0.9446], ["Si", 0.4522, 0.1182, 0.7572], ["Si", 0.3107, 0.8066, 0.7535], ["O", 0.2633, 0.0861, 0.8436], ["Si", 0.567, 0.5734, 0.8209], ["O", 0.227, 0.0842, 0.6744], ["Si", 0.456, 0.241, 0.9454], ["O", 0.5351, 0.5434, 0.9663], ["O", 0.5053, 0.6649, 0.8378], ["O", 0.7948, 0.7976, 0.6376], ["O", 0.9675, 0.966, 0.5943], ["O", 0.113, 0.9634, 0.7231], ["Si", 0.6835, 0.6873, 0.9538], ["Si", 0.7788, 0.8096, 0.8932], ["Si", 0.9799, 0.6369, 0.6849], ["O", 0.8834, 0.5469, 0.8409], ["O", 0.5286, 0.0231, 0.5931], ["Si", 0.4248, 0.3615, 0.6153], ["O", 0.8401, 0.6317, 0.6699], ["Sr", 0.3172, 0.2517, 0.8051], ["O", 0.1205, 0.4164, 0.6961], ["O", 0.817, 0.158, 0.591], ["O", 0.5299, 0.3531, 0.6371], ["Sr", 0.0038, 0.413, 0.8572], ["O", 0.991, 0.515, 0.6666], ["O", 0.9595, 0.5963, 0.7167], ["O", 0.1613, 0.671, 0.7633], ["O", 0.6092, 0.2994, 0.9645], ["O", 0.1728, 0.2336, 0.7219], ["O", 0.6791, 0.8241, 0.968], ["O", 0.8531, 0.1711, 0.9676], ["O", 0.0913, 0.4728, 0.8014], ["Sr", 0.2676, 0.4786, 0.9252], ["O", 0.3461, 0.2068, 0.5962], ["Sr", 0.4464, 0.7398, 0.6779], ["O", 0.5761, 0.0835, 0.7452], ["Si", 0.0706, 0.4892, 0.7697], ["O", 0.6465, 0.8227, 0.8803], ["O", 0.3838, 0.7658, 0.8681], ["Si", 0.4894, 0.6947, 0.8705], ["O", 0.4548, 0.8265, 0.7705], ["O", 0.6783, 0.4383, 0.7294], ["O", 0.2011, 0.8585, 0.9644], ["O", 0.7461, 0.671, 0.8214], ["O", 0.9335, 0.9009, 0.6831], ["Si", 0.5583, 0.9223, 0.7423], ["Si", 0.6801, 0.1615, 0.6041], ["O", 0.5031, 0.2127, 0.7841], ["Sr", 0.3774, 0.0612, 0.6418], ["O", 0.5226, 0.4194, 0.8347], ["Si", 0.9937, 0.1689, 0.9546], ["O", 0.8074, 0.698, 0.8754], ["O", 0.5031, 0.4914, 0.5927], ["O", 0.6408, 0.6855, 0.6849], ["O", 0.3585, 0.6931, 0.5908], ["O", 0.556, 0.1688, 0.6795], ["O", 0.2264, 0.8447, 0.8192], ["O", 0.0065, 0.1997, 0.9232], ["O", 0.8244, 0.6813, 0.5932], ["O", 0.1493, 0.4288, 0.7499], ["Si", 0.819, 0.8244, 0.6058], ["O", 0.0373, 0.3101, 0.6453], ["Sr", 0.8061, 0.4852, 0.6272], ["Sr", 0.3291, 0.7022, 0.8129], ["O", 0.1138, 0.8006, 0.6818], ["O", 0.4236, 0.549, 0.887], ["O", 0.1959, 0.5638, 0.6287]]}, "definitions": "The barrier for holes is the channel's valence edge less the insulator's, and that for electrons is the insulator's conduction edge less the channel's. By our own rule, the glass's valence edge passes over one filled level for every 20 anions, which in oxides usually puts it 0.2 to 0.7 eV under the highest, and with nitrogen can put it further. Its conduction edge passes over up to as many empty levels that are spread over fewer than ten atoms.", "run_times": ["r²SCAN and HSE06 on the channel's crystal (8 atoms): 8 s on 16 vCPUs (Intel Xeon).", "melt, quench and vibrations of the glass with PET-MAD, 6 runs (108 atoms): 1,005 to 2,732 s each on 4 vCPUs (AMD EPYC, Intel Xeon).", "r²SCAN relaxation of the glass in the DFT code, 6 runs (108 atoms): 101 to 425 s each on 16 vCPUs (AMD EPYC, Intel Xeon).", "levels of the glass in the DFT code, once with HSE06 and twice with dielectric-dependent PBE0, 6 runs (108 atoms): 180 to 678 s each on 16 vCPUs (AMD EPYC, Intel Xeon).", "melt and quench of the insulator on the channel with PET-MAD, 10 runs (288 atoms): 872 to 1,787 s each on 16 vCPUs (AMD EPYC, Intel Xeon).", "r²SCAN relaxation of the stack in the DFT code, 10 runs (384 atoms): 221 to 599 s each on 16 vCPUs (AMD EPYC, Intel Xeon)."]}